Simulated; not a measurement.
{"what": "The passage of one Ag atom through monolayer 1T-SnS₂ with no defect.", "series": ["Metals through monolayer 1T-SnS₂ with no defect (the metal changes)", "Ag through openings in monolayer 1T-SnS₂ (the opening changes)", "Ag through sheets with no defect (the sheet changes)"], "method": "Plane-wave PAW DFT in our DFT code, with a smooth cutoff about 420 eV, Gaussian smearing of 0.01 eV, a dipole correction and a search for lower electronic states at each minimum and top. Structures, and every value that names no other method, are from r²SCAN+rVV10 on Γ alone, at its own lattice constant. The values of HSE06+rVV10, rev-vdW-DF2, RPBE are single points at those structures, and not their own minima or saddles. HSE06's rVV10 has our DFT code's own fitted damping. RPBE has no dispersion. VASP 6.6.1 repeated r²SCAN+rVV10's single points with its own PAW datasets, at 600 eV. Each value under energies includes the change that r²SCAN+rVV10 gave on a Γ-centred 3×3 k-mesh. The periodic cell is neutral, with one guest, and the sheet free-standing, with no substrate, metal film or field. Energies are static, with no zero-point or thermal terms, and with collinear spin and no spin–orbit coupling.", "search": "The learned potential PET-MAD-S 1.6 proposed the structures: it dropped the atom on up to ten spots of each face (or of one, where they're alike) and put it at 16 random places in the sheet, all within 2.4 Å of the cell's middle, and relaxed 10 ways through, of which 1 had its minima relaxed in DFT. The minima and tops given here were then relaxed in r²SCAN+rVV10, with every atom free and the cell fixed, the tops by a climbing elastic band. The atom was also dropped on any of the usual sites that those lacked in r²SCAN+rVV10 itself. The path is the lowest over all those hops, which may be joined through copies by symmetry. Hops that looked far lower than the highest weren't climbed. No path was tried on which the atom stays behind in place of one of the sheet's, so a lower route may exist.", "lab_check": "The barriers are unchecked, as we found no measured one for a metal's passage through a known opening. Against related measurements, mostly on supported sheets or bulk crystals, r²SCAN+rVV10 missed two of our marks. Taking a top under the free atom's energy plus 0.3 eV as passable, it gave 4 of 5 reported outcomes (3 of them inferred with DFT's help), but not the only one that was blocked, Au at bilayer silica. For K on graphene it gave a binding 46% (0.46 eV) stronger, and a height just over 7% lower, than those on graphite, against marks of 25% and 7%. It met our marks on 6 bond lengths in graphene's holes (1.2% off on average; 4 are EXAFS fits of N-doped carbon powders) and on adatoms' sites and magnetism (5 of 6 right, but not Co's site).", "known_errors": "The search can miss a lower path or minimum. A second one, with other random starts and twice the effort, moved 5 of 58 random cases' barriers by over 0.1 eV: one down by 0.4 eV (53%), and four up by 8 to 14%. Another learned potential led DFT to a barrier over 0.1 eV lower in 2 of 27 (by 4 to 5%), and to such a deeper minimum in 1 of 28 (by 7% of its binding). Cells about twice as large moved 10 barriers by 0.05 eV on average (1.5% of their mean, but 45% of the smallest), and their binding energies by up to 7%, though the cases that depend most on the k-mesh weren't among them. In 4 cases VASP, on the same structures, differed by up to 0.02 eV in the barrier (at most 8%) and up to 0.13 eV in the binding energy (29% of that one).", "definitions": "A minimum counts if the guest has pulled none of the sheet's atoms from its place, or else only where no other was found. A landing is the lowest such one that an atom dropped from that side relaxed into, which can lie within the sheet, or at which the proposed paths stopped at over 2.0 Å from the middle on that side, if the way from there has the same top. A barrier is the path's top over that landing, so it leaves out the energy to get away again afterwards. The binding energy is the free atom's and the empty sheet's, less that of the deepest minimum that counts, which needn't lie on the path. A height is over the sheet's middle plane, as that lies about the atom. The solid metal is fcc Ag. An atom is out of its place if it has lost over half of its bonds or, except at a landing, if the guest has taken its site. Such exchanges weren't searched for, and can lie much deeper.", "empty_sheet": {"cell": "Sn16S32", "unstrained_lattice_constant_A": 3.655, "faces_are_alike": true, "widest_straight_channel_radius_to_the_nuclei_A": 1.21, "cell_moment_muB": {"r²SCAN+rVV10": 0.0, "HSE06+rVV10": 0.0, "rev-vdW-DF2": 0.0, "RPBE": 0.0, "r²SCAN+rVV10 in VASP": 0.0}, "highest_filled_and_lowest_empty_level_from_the_upper_vacuum_eV": {"r²SCAN+rVV10": [-7.16, -5.14], "HSE06+rVV10": [-7.49, -4.97]}}, "free_atom_moment_muB": {"r²SCAN+rVV10": 1.0, "HSE06+rVV10": 1.0, "rev-vdW-DF2": 1.0, "RPBE": 1.0, "r²SCAN+rVV10 in VASP": 1.0}, "energies": {"barrier_from_above_eV": {"r²SCAN+rVV10": 2.78, "HSE06+rVV10": 2.86, "rev-vdW-DF2": 2.52, "RPBE": 2.65, "r²SCAN+rVV10 in VASP": 2.79}, "binding_energy_eV": {"r²SCAN+rVV10": 1.71, "HSE06+rVV10": 1.53, "rev-vdW-DF2": 1.58, "RPBE": 0.91, "r²SCAN+rVV10 in VASP": 1.71}, "top_over_the_free_atom_eV": {"r²SCAN+rVV10": 1.07, "HSE06+rVV10": 1.33, "rev-vdW-DF2": 0.94, "RPBE": 1.74, "r²SCAN+rVV10 in VASP": 1.08}, "deepest_minimum_over_the_solid_metal_eV": {"r²SCAN+rVV10": 1.46}, "top_over_the_solid_metal_eV": {"r²SCAN+rVV10": 4.24}}, "agreement": {"barrier_from_above": "The 4 functionals span 0.34 eV (12% of r²SCAN+rVV10's value), and agree on the sign.", "binding_energy": "The 4 functionals span 0.80 eV (47% of r²SCAN+rVV10's value), and agree on the sign.", "top_over_the_free_atom": "The 4 functionals span 0.80 eV (75% of r²SCAN+rVV10's value), and agree on the sign."}, "rates": {"about": "log₁₀ of the passages a second of an atom at the upper landing, by Arrhenius's law with an assumed, and not calculated, attempt frequency of 10¹³ per second. It leaves out getting away on the far side, and the atom's leaving by easier ways.", "at_100_C": {"r²SCAN+rVV10": -24.5, "HSE06+rVV10": -25.6, "rev-vdW-DF2": -21.0, "RPBE": -22.8, "spread_in_decades": 4.6}, "at_400_C": {"r²SCAN+rVV10": -7.8, "HSE06+rVV10": -8.4, "rev-vdW-DF2": -5.9, "RPBE": -6.8, "spread_in_decades": 2.5}}, "landing_from_above": {"height_A": 2.94, "nearest_neighbours_A": {"S": [2.55, 2.55, 2.55]}, "guest_hirshfeld_moment_muB": 0.05, "guest_bader_charge_e": 0.52, "largest_move_of_a_sheet_atom_A": 0.06, "cell_moment_muB": {"r²SCAN+rVV10": 1.0, "HSE06+rVV10": 1.0, "rev-vdW-DF2": 1.0, "RPBE": 1.0, "r²SCAN+rVV10 in VASP": 1.0}, "about_the_moments": "On the finer k-mesh r²SCAN+rVV10 gives the cell 0.56 μB, so these moments, and the splitting of any levels, come partly from the coarser one.", "highest_filled_and_lowest_empty_level_from_the_upper_vacuum_eV": {"r²SCAN+rVV10": [-5.04, -4.92], "HSE06+rVV10": [-5.05, -4.76]}}, "top_of_the_path": {"height_A": 0.13, "nearest_neighbours_A": {"S": [2.42, 2.59], "Sn": [2.58, 2.73, 2.92]}, "guest_hirshfeld_moment_muB": 0.01, "guest_bader_charge_e": 0.29, "sheet_bonds_opened": ["S–Sn from 2.57 to 4.78 Å", "S–Sn from 2.57 to 3.79 Å", "S–Sn from 2.57 to 3.64 Å"], "largest_move_of_a_sheet_atom_A": 1.42, "cell_moment_muB": {"r²SCAN+rVV10": 1.0, "HSE06+rVV10": 1.0, "rev-vdW-DF2": 1.0, "RPBE": 1.0, "r²SCAN+rVV10 in VASP": 1.0}, "about_the_moments": "On the finer k-mesh r²SCAN+rVV10 gives the cell 0.09 μB, so these moments, and the splitting of any levels, come partly from the coarser one.", "highest_filled_and_lowest_empty_level_from_the_upper_vacuum_eV": {"r²SCAN+rVV10": [-5.27, -5.17], "HSE06+rVV10": [-5.29, -5.01]}, "energy_of_bending_the_sheet_alone_eV": 2.99}, "path": {"about": "From above to below, in r²SCAN+rVV10, without the finer mesh. Energies count from the landing from above, and the images' include the smearing's entropy.", "steps": [{"minimum_eV": 0.0, "height_A": 2.94, "nearest_neighbours_A": {"S": [2.55, 2.55, 2.55]}}, {"hop": "climbed", "top_eV": 2.64, "images_height_A": [2.94, 3.07, 2.35, 1.71, 0.13, -1.42, -2.28, -2.81, -2.94], "images_eV": [0.0, 0.29, 0.34, 1.36, 2.64, 1.93, 0.97, 0.54, 0.0], "images_cell_moment_muB": [1.0, 1.0, 1.0, 1.0, 1.0, 1.0, 1.0, 1.0, 1.0]}, {"minimum_eV": 0.0, "height_A": -2.94, "nearest_neighbours_A": {"S": [2.55, 2.55, 2.55]}}]}, "structures": {"about": "Cartesian positions in Å, from r²SCAN+rVV10, of the guest and of 24 of the sheet's atoms about its way.", "cell": [[14.62, 0.0, 0.0], [-7.31, 12.662, 0.0], [0.0, 0.0, 17.0]], "empty": ["Sn -0.91 1.58 0.00", "S 0.91 0.53 1.46", "S -0.91 -0.53 -1.46", "Sn -2.74 4.75 0.00", "S -0.91 3.69 1.46", "S -2.74 2.64 -1.46", "Sn 0.91 -1.58 0.00", "S 2.74 -2.64 1.46", "S 0.91 -3.69 -1.46", "Sn 2.74 1.58 0.00", "S 4.57 0.53 1.46", "S 2.74 -0.53 -1.46", "Sn 0.91 4.75 0.00", "S 2.74 3.69 1.46", "S 0.91 2.64 -1.46", "Sn 4.57 -1.58 0.00", "S 4.57 2.64 -1.46", "Sn -4.57 1.58 0.00", "S -2.74 0.53 1.46", "S -4.57 -0.53 -1.46", "Sn -0.91 -4.75 0.00", "Sn -2.74 -1.58 0.00", "S -0.91 -2.64 1.46", "S -2.74 -3.69 -1.46"], "landing_from_above": ["Ag -0.92 -0.53 2.94", "Sn -0.91 1.61 -0.03", "S 0.90 0.52 1.48", "S -0.91 -0.53 -1.45", "Sn -2.74 4.75 0.01", "S -0.91 3.68 1.47", "S -2.73 2.65 -1.47", "Sn 0.94 -1.60 -0.03", "S 2.73 -2.63 1.47", "S 0.93 -3.68 -1.47", "Sn 2.79 1.61 -0.03", "S 4.59 0.52 1.47", "S 2.74 -0.55 -1.46", "Sn 0.92 4.75 0.01", "S 2.75 3.71 1.47", "S 0.90 2.65 -1.47", "Sn 4.58 -1.58 0.01", "S 4.59 2.65 -1.49", "Sn -4.62 1.61 -0.04", "S -2.73 0.52 1.48", "S -4.57 -0.55 -1.47", "Sn -0.91 -4.80 -0.03", "Sn -2.76 -1.60 -0.03", "S -0.91 -2.62 1.48", "S -2.76 -3.69 -1.46"], "top_of_the_path": ["Ag 0.31 0.62 0.13", "Sn -1.40 1.94 -1.28", "S 1.30 0.32 2.32", "S -0.95 -0.43 -1.87", "Sn -2.84 4.87 -0.31", "S -1.07 3.49 0.84", "S -3.31 2.98 -2.17", "Sn 1.21 -1.83 0.92", "S 3.03 -2.97 2.01", "S 0.99 -3.47 -1.06", "Sn 3.03 1.43 0.81", "S 4.96 0.47 1.96", "S 2.75 -0.56 -0.78", "Sn 0.84 4.68 -0.36", "S 2.57 3.74 1.52", "S 0.88 2.62 -1.87", "Sn 4.74 -1.67 0.40", "S 4.42 2.46 -1.12", "Sn -4.71 1.60 -0.30", "S -2.66 0.76 0.88", "S -4.72 -0.53 -1.72", "Sn -0.92 -4.71 0.13", "Sn -2.73 -1.47 -0.32", "S -1.05 -2.54 1.58", "S -2.65 -3.75 -1.52"]}, "run_times": ["relaxation with r²SCAN+rVV10 in our DFT code (3 atoms): 7 s on 8 vCPUs (AMD EPYC).", "starting structures, relaxed by the learned potential PET-MAD-S 1.6 (48 atoms): 23 s on 4 vCPUs (AMD EPYC).", "r²SCAN+rVV10 relaxations in our DFT code, with searches for lower electronic states, 6 runs (48 to 49 atoms): 19 to 135 s each on 16 vCPUs (AMD EPYC).", "a search for resting places and paths, by the learned potential PET-MAD-S 1.6 (49 atoms): 621 s on 8 vCPUs (Intel Xeon).", "r²SCAN+rVV10 climbing elastic band in our DFT code, with a search for lower electronic states at its top (49 atoms): 481 s on 16 vCPUs (AMD EPYC).", "single points in our DFT code, with searches for lower electronic states, by r²SCAN+rVV10, rev-vdW-DF2, RPBE, 4 runs (1 to 49 atoms): 34 to 362 s each on 16 vCPUs (AMD EPYC).", "HSE06+rVV10 single point in our DFT code, started from r²SCAN+rVV10's, with searches for lower electronic states, 4 runs (1 to 49 atoms): 15 to 35 s each on one H200.", "single points in our DFT code, with searches for lower electronic states, by r²SCAN+rVV10 (48 atoms): 25 s on 16 vCPUs (AMD EPYC).", "r²SCAN+rVV10 relaxation of the solid metal in our DFT code (1 atoms): 7 s on 8 vCPUs (AMD EPYC)."]}